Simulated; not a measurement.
{"formula": "Na2WF7", "space_group": "C2/c", "property": "orbital make-up of the electronic states", "method": {"name": "r²SCAN+U (U = 3 eV on W), with Löwdin's projections of the states", "program": "our DFT code", "known_error": "In our tests on eleven compounds of Cr to Ni, VASP's U, which acts on other orbitals than our DFT code's, gave the d states 1 to 9 points more of the valence edge, in one made the lowest empty state another band's, and moved the d states' centre up by up to 0.4 eV and the anion's p down by up to 0.6 in the five where those were compared, while another choice of orbitals often changes a share by 10 to 60% of itself."}, "notes": ["Our DFT code projects the states on free atoms' orbitals, made orthogonal by Löwdin's method, and our own script averages over energy, so counts and shares are approximate.", "A shell's centre is the mean energy of the middle 80% of its filled states, over all its element's atoms, and its marks are the means around their 10% and 90% points. Its count includes its share of the bonds, so a formally empty shell has one too.", "What a shell has below the lowest energy that is counted, as in the 2s bands of N, O and F, is left out, so its count can be short.", "Energies are from the valence-band top, and states are counted down to −12 eV. A shell may have gaps between its marks, so its centre is a mean and needn't be a level. Weight in a distant band can pull a mark far out, and the centre too.", "The U lowers the filled states of the shell that it acts on and raises the empty ones, so these figures depend on its size.", "The shares of the highest filled and the lowest empty state are means over any states that are degenerate with them. Those within 0.3 eV can differ, since a flatter band nearby can outweigh that state.", "The rest of the states lies in shells that aren't named, such as most elements' outer s, or in no orbital, as between the atoms. Most metals' empty p shells aren't projected on, so their neighbours' counts and shares take in part of that weight.", "These states are calculated without spin–orbit coupling, which would split W 5d.", "The remaining notes are on the crystal's structure and ground state.", "The gap in r²SCAN+U may be too narrow, but a U on Mo or W can also open a gap in a crystal that is really a metal.", "The magnetic orders were compared without spin–orbit coupling, which is strong on W, and can change which is lowest.", "r²SCAN+U can choose the wrong magnetic order, or give one to a crystal that really has none.", "A U can give moments to a compound with one d electron that really has none, as it does the metal SrVO₃, and VO₂, whose ions really pair."], "caution": "The crystal's structure or ground state is in some doubt; see the notes after the results.", "values": {"filled_shells": {"W 5d": {"electrons_per_atom": 2.9, "centre_eV": -5.67, "lower_mark_eV": -7.3, "upper_mark_eV": 0.0}, "F 2p": {"electrons_per_atom": 5.6, "centre_eV": -4.78, "lower_mark_eV": -6.8, "upper_mark_eV": -3.4}}, "shares_within_0.3_eV_of_the_valence_band_top_percent": {"W 5d": 60, "F 2p": 37, "the rest": 4}, "shares_within_0.3_eV_of_the_conduction_band_bottom_percent": {"W 5d": 72, "F 2p": 23, "the rest": 5}, "shares_of_the_highest_filled_state_percent": {"W 5d": 60, "F 2p": 37, "the rest": 3}, "shares_of_the_lowest_empty_state_percent": {"W 5d": 72, "F 2p": 22, "the rest": 5}}, "structure": {"cell": {"a": 12.35, "b": 6.201, "c": 8.547, "beta": 126.81}, "sites": [["Na", "8f", 0.1891, 0.0871, 0.2891], ["W", "4e", 0, 0.629, 0.25], ["F", "4e", 0, 0.9482, 0.25], ["F", "8f", 0.0857, 0.3249, 0.0252], ["F", "8f", 0.1228, 0.3798, 0.3804], ["F", "8f", 0.1634, 0.2963, 0.7768]], "relaxed_in": "r²SCAN+U (U = 3 eV on W)", "starting_structure": "a calculated one from the Alexandria database"}, "ground_state": {"method": "r²SCAN+U", "program": "our DFT code", "energy_above_hull_meV_per_atom": 27, "magnetic_order": "antiferromagnetic", "kind_of_order_is_decided_in_this_method": false}, "notes_on_the_results": {"notes": ["The remaining notes are on the crystal's structure and ground state.", "The magnetic order is undecided, since the lowest states are too close to rank with confidence.", "The gap depends on the order: in r²SCAN+U and on the same k-points, another state, with a net moment of 1.0 μB per formula unit, has a gap that is 0.18 eV narrower.", "The electrons with a U may settle in several states, and this is the lowest that a search found in this cell."]}, "run_times": {"this_property": ["Our DFT code, r²SCAN+U single point with density of states (20 atoms, 5×5×5 k-mesh, 11×11×11 k-mesh for the density of states, spin-polarised): 5.8 min on 16 vCPUs (Intel Xeon)."]}}